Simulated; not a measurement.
{"formula": "TlCaI3", "space_group": "Cmcm", "property": "effective masses", "method": {"name": "r²SCAN+rVV10 without spin–orbit coupling or phonons, as the bare bands' conductivity masses, averaged over each edge's carriers at 300 K", "program": "The DFT code and BoltzTraP2 26.3.1", "known_error": "Without spin–orbit coupling, masses in compounds of Tl, Pb, Bi, Po or At can be far off, and in our tests on two lead chalcogenides were about four times the measured ones or more."}, "notes": ["A carrier's mass is the harmonic mean over directions.", "The distance to the next band is the least at one k-point, among the states within 0.1 eV of the edge.", "Spin–orbit coupling on its heavy atoms can change the masses markedly.", "Coordinates of k are in the reciprocal axes of the conventional cell.", "The remaining notes are on the crystal's structure and ground state.", "Without spin–orbit coupling, the gap in r²SCAN+rVV10 of a halide of Tl or Pb is typically about 10% too narrow.", "With spin–orbit coupling a gap in r²SCAN+rVV10 is usually too narrow, so it needn't be nearer the real one than the gap without."], "values": {"electron_mass_mₑ": 0.56, "electron_masses_by_direction_mₑ": {"along a": 0.36, "along b": 0.65, "along c": 0.89}, "electron_density_of_states_mass_mₑ": 0.56, "effective_density_of_conduction_states_at_300_K_per_cm3": 1.1e+19, "conduction_bottom_at": "zone-boundary point k = (0, 1, 0)", "distance_to_the_next_conduction_band_eV": 0.31, "hole_mass_mₑ": 1.7, "hole_masses_by_direction_mₑ": {"along a": 1.4, "along b": 1.5, "along c": 2.6}, "hole_density_of_states_mass_mₑ": 4.2, "effective_density_of_valence_states_at_300_K_per_cm3": 2.2e+20, "valence_top_at": "near k = (0, 0.41, 0.27)", "distance_to_the_next_valence_band_eV": 0.0}, "structure": {"cell": {"a": 4.523, "b": 14.877, "c": 11.571}, "sites": [["Tl", "4c", 0, 0.2541, 0.25], ["Ca", "4a", 0, 0, 0], ["I", "4c", 0, 0.9277, 0.25], ["I", "8f", 0, 0.3608, 0.5544]], "relaxed_in": "r²SCAN+rVV10", "starting_structure": "a calculated one from the Materials Project"}, "ground_state": {"method": "r²SCAN+rVV10", "program": "dft", "energy_above_hull_meV_per_atom": 0, "magnetic_order": "none"}, "run_times": {"this_property": ["r²SCAN+rVV10 single point with band energies, 2 runs (10 atoms, 24 k-points): 19 s (bands at 1 k-point) and 44 s (bands at 34 k-points) on 4 vCPUs (Intel Xeon).", "r²SCAN+rVV10 single point with band energies, 5 runs (10 atoms, 24 k-points): from 7 s (bands at 128 k-points) to 28 s (bands at 204 k-points) on 16 vCPUs, summing to 91 s.", "BoltzTraP2, band interpolation and Boltzmann transport (10 atoms, 8 bands, 567 irreducible k-points): 14 s on 4 vCPUs (AMD EPYC).", "Together these used 29 vCPU-minutes."]}}